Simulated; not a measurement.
{"formula": "TaO(AsO4)", "space_group": "P4/n", "property": "infrared spectrum", "method": {"name": "r²SCAN, from the harmonic vibrations at Γ and the Born charges", "program": "dft", "known_error": "In our tests of r²SCAN on 200 measured infrared and Raman lines of 41 crystals, half of the frequencies were within 1.6% and nine in ten within 7%, soft ones worst, but no intensity was compared with a measurement."}, "notes": ["By symmetry, the optical modes are 5Ag + 4Bg + 6Eg, seen in Raman spectra alone; 5Au + 5Eu, seen in infrared spectra alone; and 3Bu, seen in neither.", "Only a few kinds of bond are examined in naming a mode's motion, so it may also stretch others.", "The lines are at their harmonic, transverse frequencies. Stability away from Γ wasn't calculated. Intensities are areas, averaged over directions and for a mole of the formula as it's written. A relative one has the largest as 100, and is null where symmetry forbids the line. Brackets give the direction of the field that is absorbed. Only the main shares of the kinetic energy are given.", "The values leave out spin–orbit coupling.", "The remaining notes are on the crystal's structure and ground state.", "In a wide-gap oxide of Ti, V, Nb, Ta, Mo or W, the gap in r²SCAN is typically 0 to 15% below the measured edge of absorption, by our tests."], "caution": "The crystal's structure or ground state is in some doubt; see the notes after the results.", "structure": {"origin_choice": 2, "cell": {"a": 6.61, "c": 3.969}, "sites": [["Ta", "2c", 0.25, 0.25, 0.2747], ["As", "2a", 0.25, 0.75, 0], ["O", "2c", 0.25, 0.25, 0.7348], ["O", "8g", 0.0458, 0.7004, 0.7638]], "relaxed_in": "r²SCAN", "starting_structure": "a calculated one from the Open Quantum Materials Database"}, "values": {"infrared_active_lines": 10, "strongest_line_cm-1": 826, "its_intensity_km_per_mol": 3700, "total_intensity_km_per_mol": 8851, "highest_polar_longitudinal_frequency_cm-1": 1023, "lines": [{"frequency_cm-1": 79, "symmetry": "Eg", "relative_intensity": null, "raman_active": true, "kinetic_energy": "Ta 69%, As 17%"}, {"frequency_cm-1": 104, "symmetry": "Ag", "relative_intensity": null, "raman_active": true, "kinetic_energy": "Ta 87%"}, {"frequency_cm-1": 133, "symmetry": "Bg", "relative_intensity": null, "raman_active": true, "kinetic_energy": "As 57%, O 43%"}, {"frequency_cm-1": 167, "symmetry": "Ag", "relative_intensity": null, "raman_active": true, "kinetic_energy": "O 91%"}, {"frequency_cm-1": 173, "symmetry": "Au (∥ c)", "relative_intensity": 4, "raman_active": false, "kinetic_energy": "Ta 42%, As 35%, O 23%"}, {"frequency_cm-1": 200, "symmetry": "Eg", "relative_intensity": null, "raman_active": true, "kinetic_energy": "O 64%, As 30%"}, {"frequency_cm-1": 201, "symmetry": "Eu (⊥ c)", "relative_intensity": 8, "raman_active": false, "kinetic_energy": "O 64%, Ta 20%, As 16%"}, {"frequency_cm-1": 241, "symmetry": "Eu (⊥ c)", "relative_intensity": 40, "raman_active": false, "kinetic_energy": "O 85%"}, {"frequency_cm-1": 246, "symmetry": "Eg", "relative_intensity": null, "raman_active": true, "kinetic_energy": "O 90%"}, {"frequency_cm-1": 273, "symmetry": "Bu", "relative_intensity": null, "raman_active": false, "kinetic_energy": "O 100%"}, {"frequency_cm-1": 288, "symmetry": "Au (∥ c)", "relative_intensity": 3, "raman_active": false, "kinetic_energy": "O 93%"}, {"frequency_cm-1": 318, "symmetry": "Eu (⊥ c)", "relative_intensity": 0, "raman_active": false, "kinetic_energy": "O 84%"}, {"frequency_cm-1": 343, "symmetry": "Eg", "relative_intensity": null, "raman_active": true, "kinetic_energy": "O 84%"}, {"frequency_cm-1": 357, "symmetry": "Bg", "relative_intensity": null, "raman_active": true, "kinetic_energy": "O 84%, As 16%"}, {"frequency_cm-1": 413, "symmetry": "Bu", "relative_intensity": null, "raman_active": false, "kinetic_energy": "O 100%"}, {"frequency_cm-1": 417, "symmetry": "Ag", "relative_intensity": null, "raman_active": true, "kinetic_energy": "O 99%"}, {"frequency_cm-1": 425, "symmetry": "Eu (⊥ c)", "relative_intensity": 10, "raman_active": false, "kinetic_energy": "O 59%, As 30%"}, {"frequency_cm-1": 451, "symmetry": "Eg", "relative_intensity": null, "raman_active": true, "kinetic_energy": "O 65%, As 23%"}, {"frequency_cm-1": 456, "symmetry": "Au (∥ c)", "relative_intensity": 15, "raman_active": false, "kinetic_energy": "O 72%, As 28%"}, {"frequency_cm-1": 456, "symmetry": "Bg", "relative_intensity": null, "raman_active": true, "kinetic_energy": "O 84%, As 16%"}, {"frequency_cm-1": 630, "symmetry": "Au (∥ c)", "relative_intensity": 53, "raman_active": false, "kinetic_energy": "O 96%"}, {"frequency_cm-1": 630, "symmetry": "Ag", "relative_intensity": null, "raman_active": true, "kinetic_energy": "O 96%"}, {"frequency_cm-1": 826, "symmetry": "Eu (⊥ c)", "relative_intensity": 100, "raman_active": false, "kinetic_energy": "O 85%, As 15%", "motion": "stretches As–O"}, {"frequency_cm-1": 827, "symmetry": "Eg", "relative_intensity": null, "raman_active": true, "kinetic_energy": "O 83%, As 17%", "motion": "stretches As–O"}, {"frequency_cm-1": 841, "symmetry": "Bg", "relative_intensity": null, "raman_active": true, "kinetic_energy": "O 89%", "motion": "stretches As–O"}, {"frequency_cm-1": 963, "symmetry": "Bu", "relative_intensity": null, "raman_active": false, "kinetic_energy": "O 100%", "motion": "stretches As–O"}, {"frequency_cm-1": 989, "symmetry": "Au (∥ c)", "relative_intensity": 6, "raman_active": false, "kinetic_energy": "O 91%", "motion": "stretches As–O"}, {"frequency_cm-1": 990, "symmetry": "Ag", "relative_intensity": null, "raman_active": true, "kinetic_energy": "O 100%", "motion": "stretches As–O"}]}, "ground_state": {"method": "r²SCAN", "program": "dft", "energy_above_hull_meV_per_atom": 15, "magnetic_order": "none"}, "notes_on_the_results": {"notes": ["The Born charges, as means over directions and each element's atoms, are 6.98 for Ta, 4.52 for As and −2.30 for O. A line's dipole needn't follow from the mean Born charges, since their principal values run from 3.44 to 5.06 for As and from −5.77 to −1.12 for O.", "The remaining notes are on the crystal's structure and ground state.", "The crystal lies 15 meV per atom above another structure of this formula, one from our own calculations in space group Cmc2_1."]}, "run_times": {"this_property": ["r²SCAN DFPT Γ-point phonons, permittivity and Born charges with their ground state (14 atoms, 48 k-points, further k-points of its own for the field's response): 21 s on 16 vCPUs (AMD EPYC)."]}}